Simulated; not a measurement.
{"formula": "NaRuOBr4", "space_group": "C2/m", "property": "altermagnetism and spin splitting", "method": {"name": "r²SCAN+rVV10", "program": "dft", "known_error": "Its classing of a given order agreed with a second analysis for all 137 antiferromagnets in our tests, so it is as sure as the calculated order and structure."}, "notes": ["These values belong to the calculated collinear order, which may well not be the real one, and another order would have others.", "The remaining notes are on the crystal's structure and ground state.", "Without a U, r²SCAN+rVV10 can turn an insulating oxide or halide with moments into a metal.", "r²SCAN+rVV10 can give a metal moments that are too large, or that the real one lacks, and can choose the wrong order."], "caution": "The crystal's structure or ground state is in some doubt; see the notes after the results.", "values": {"is_altermagnet": false, "largest_spin_moment_within_a_sphere_μB": 0.28}, "structure": {"cell": {"a": 13.04, "b": 3.634, "c": 7.305, "beta": 107.86}, "sites": [["Na", "2a", 0, 0, 0], ["Ru", "2d", 0, 0.5, 0.5], ["O", "2c", 0, 0, 0.5], ["Br", "4i", 0.3545, 0, 0.1818], ["Br", "4i", 0.3648, 0, 0.6805]], "relaxed_in": "r²SCAN+rVV10", "starting_structure": "a calculated one, made by putting other elements into a structure from the Materials Project or the Crystallography Open Database and relaxing it with the learned potential PET-OMat"}, "ground_state": {"method": "r²SCAN+rVV10", "program": "dft", "energy_above_hull_meV_per_atom": 66, "magnetic_order": "antiferromagnetic", "kind_of_order_is_decided_in_this_method": false}, "notes_on_the_results": {"notes": ["In the calculated order, spins are parallel out to 3.63 Å, and opposed in all of the Ru–Ru pairs at 6.77 Å and in none at 7.27 Å. The real crystal's pattern can be another.", "It isn't an altermagnet, since a translation takes one spin's atoms to the other's, which makes the two spins' bands the same at every k-point. None of the orders that were searched is one.", "The remaining notes are on the crystal's structure and ground state.", "The magnetic order is undecided, since the lowest states are too close to rank with confidence."]}}